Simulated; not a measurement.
{"formula": "Sr2AuBi", "space_group": "Fm-3m", "property": "effective masses", "method": {"name": "r²SCAN+rVV10 without spin–orbit coupling or phonons, as the bare bands' conductivity masses, averaged over each edge's carriers at 300 K", "program": "The DFT code and BoltzTraP2 26.3.1"}, "notes": ["The distance to the next band is the least at one k-point, among the states within 0.1 eV of the edge.", "Spin–orbit coupling on its heavy atoms can change the masses markedly.", "Coordinates of k are in the reciprocal axes of the conventional cell.", "The remaining notes are on the crystal's structure and ground state.", "Without spin–orbit coupling, the gap in r²SCAN+rVV10 of a compound of Pb, Bi or Po can be far wider than the real one, as it is in PbTe and Bi₂Te₃.", "With spin–orbit coupling a gap in r²SCAN+rVV10 is usually too narrow, so it needn't be nearer the real one than the gap without."], "caution": "Some of these results are doubtful; see the notes after them.", "values": {"electron_mass_mₑ": 0.15, "electron_density_of_states_mass_mₑ": 1.2, "effective_density_of_conduction_states_at_300_K_per_cm3": 3.1e+19, "conduction_bottom_at": "near k = (0.41, 0, 0)", "distance_to_the_next_conduction_band_eV": 1.01, "hole_mass_mₑ": 0.18, "hole_density_of_states_mass_mₑ": 0.85, "effective_density_of_valence_states_at_300_K_per_cm3": 2e+19, "valence_top_at": "L", "distance_to_the_next_valence_band_eV": 1.0}, "structure": {"cell": {"a": 7.91}, "sites": [["Sr", "8c", 0.25, 0.25, 0.25], ["Au", "4a", 0, 0, 0], ["Bi", "4b", 0.5, 0.5, 0.5]], "relaxed_in": "r²SCAN+rVV10", "starting_structure": "a calculated one from the Materials Project"}, "ground_state": {"method": "r²SCAN+rVV10", "program": "dft", "energy_above_hull_meV_per_atom": 39, "magnetic_order": "none"}, "notes_on_the_results": {"on_the_method": {"known_error": "Spin–orbit coupling takes much of this crystal's gap, so these masses can be far off, which our tests don't cover."}}, "run_times": {"this_property": ["r²SCAN+rVV10 single point with band energies, 4 runs (4 atoms, 6×6×6 k-mesh): from 7 s (bands at 22 k-points) to 12 s (bands at 239 k-points) on 4 vCPUs (AMD EPYC), summing to 40 s.", "r²SCAN+rVV10 single point with band energies, 2 runs (4 atoms, 6×6×6 k-mesh, bands at 320 k-points): 7 to 8 s each on 16 vCPUs (AMD EPYC).", "BoltzTraP2, band interpolation and Boltzmann transport (4 atoms, 4 bands, 596 irreducible k-points): 18 s on 4 vCPUs (AMD EPYC).", "Together these used 7.9 vCPU-minutes."]}}